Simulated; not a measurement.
{"formula": "Fe3Co2", "space_group": "P4/mmm", "property": "magnetocrystalline anisotropy and orbital moments", "method": {"name": "r²SCAN with spin–orbit coupling, in the projected form, by second variation, summed by tetrahedra", "program": "dft", "known_error": "On 20 ferromagnetic metals in our tests, given their measured structures and orders, it had the measured easy direction for 16 and the anisotropy constant within a factor of two for 10, but another order can reverse its sign. r²SCAN has no unique form for spins that can tilt. On 60 random magnets with small cells, in the DFT code but with smearing, older PAW data and coarser k-meshes, the spin–orbit part in its multicollinear form, which we trust less, differed from the projected form's by a median of 21%, and had the other sign for 6. In the projected form, second variation came within 10% of self-consistent runs for 56 of the 58 of those that had both."}, "notes": ["These values belong to the calculated collinear order, which may well not be the real one, and another order would have others.", "The anisotropy field is 2K/M, the magnetic hardness is √(K/μ₀M²), and the bound on the energy product is for a coercivity as large as that field.", "The anisotropy is for 0 K, and includes the dipolar energy. We haven't tested the orbital moments against measurements.", "An element's sites are numbered as they come in the structure.", "The remaining notes are on the crystal's structure and ground state.", "r²SCAN puts the magnetic metals Cr, Fe and Co too low in energy beside many of their compounds, so one that has been made can seem unstable, most of all where that element is among its competing phases.", "r²SCAN can give a metal moments that are too large, or that the real one lacks, and can choose the wrong order."], "caution": "The crystal's structure or ground state is in some doubt; see the notes after the results.", "structure": {"cell": {"a": 2.836, "c": 14.26}, "sites": [["Fe", "1a", 0, 0, 0], ["Fe", "1d", 0.5, 0.5, 0.5], ["Fe", "2g", 0, 0, 0.1996], ["Fe", "2g", 0, 0, 0.398], ["Co", "2h", 0.5, 0.5, 0.0994], ["Co", "2h", 0.5, 0.5, 0.2979]], "relaxed_in": "r²SCAN", "starting_structure": "a guess, made by putting other elements into another crystal's structure, and relaxing or resizing it with learned potentials"}, "values": {"anisotropy_constant_MJ_per_m3": 0.14, "anisotropy_energy_meV_per_magnetic_atom": 0.0097, "easy_axis": "c", "direction_is_clear_of_the_k_point_error": true, "anisotropy_field_T": 0.14, "magnetic_hardness_parameter": 0.17, "bound_on_the_energy_product_kJ_per_m3": 255, "spin_magnetisation_T": 2.47, "orbital_moments_μB": {"spins along c": {"Fe1": 0.053, "Fe2": 0.053, "Fe3": 0.053, "Fe4": 0.05, "Co1": 0.066, "Co2": 0.067}, "spins along a": {"Fe1": 0.053, "Fe2": 0.051, "Fe3": 0.053, "Fe4": 0.049, "Co1": 0.066, "Co2": 0.067}}}, "measured": ["Measured on Fe0.6Co0.4 (alloy): magnetic anisotropy constant 0.0045 MJ/m³ (293 K, K1; composition in %).", "Measured on Fe0.6Co0.4 (alloy): magnetic anisotropy constant 0.0045 MJ/m³ (293 K, K1).", "Measured on Co0.4Fe0.6 (alloy): saturation magnetisation 2.43 T (film, electrodeposited with boron reducer, annealed at 200 C).", "Measured on Co0.4Fe0.6 (alloy): saturation magnetisation 2.45 T (film, electrodeposited with boron reducer, as deposited)."], "ground_state": {"method": "r²SCAN", "program": "dft", "energy_above_hull_meV_per_atom": 4, "magnetic_order": "ferromagnetic"}, "notes_on_the_results": {"notes": ["Spin–orbit coupling is added to the collinear state by second variation. In r²SCAN the spin moments within atomic spheres are Fe1 3.09, Fe2 2.74, Fe3 3.07, Fe4 2.93, Co1 1.94, Co2 1.93 μB. The magnetic atoms are taken to be those of Fe1, Fe2, Fe3, Fe4, Co1 and Co2.", "The easy axis is c. Spins at right angles to it, along a, cost 0.0097 meV per magnetic atom more, so K = 0.135 MJ/m³, to within about 0.031 from the k-points and how they are summed.", "In meV per magnetic atom, the energy along a less that along c is made of +0.0057 from spin–orbit coupling in second variation with smearing, +0.0044 from removing the smearing and −0.0004 from the dipolar fields between the atoms (without a sample's shape). Half the change in each element's spin–orbit energy is Fe +0.0097, Co −0.0040. That splits what two elements cause together equally between them, and would add up to the first part if second order were exact. The shares leave out what removing the smearing adds, so they are at best a rough guide to which element causes the anisotropy.", "Orbital moments are means over a site's atoms, projected on orthogonalised (Löwdin) atomic orbitals, in second variation, and positive where parallel to the atom's spin.", "The dipolar part is summed over the spin density of the run without spin–orbit coupling. It leaves out each atom's field on itself, taking an atom to be all the points that lie nearest to it.", "In its projected form, r²SCAN sees the spin density only along the direction that is being tested, so a tilt of the spins away from that direction has no exchange field.", "The finest k-mesh has 4,056 points. The directions' energies are summed on it by tetrahedra, which have no smearing but converge more slowly with the k-mesh. The density, the spin and orbital moments and the elements' shares have a Gaussian smearing of 0.1 eV. The PAW data and the cutoff, of 561 eV, are the defaults of the DFT code.", "The remaining notes are on the crystal's structure and ground state.", "The crystal's relaxation moved far from the starting structure."]}, "run_times": {"this_property": ["r²SCAN single point (10 atoms, 507 k-points, spin-polarised): 25 s on 4 vCPUs (Intel Xeon).", "NumPy and SciPy, dipolar sum over the spin density: 5 s on 4 vCPUs (Intel Xeon).", "r²SCAN single point with force-theorem magnetic anisotropy, continued from the converged state (10 atoms, 507 k-points, 4,056-point k-mesh for the non-self-consistent bands, spin-polarised): 5.5 min on 4 vCPUs (Intel Xeon).", "Together these used 24 vCPU-minutes."]}}